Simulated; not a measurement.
{"formula": "BaMg2Ti2O7", "space_group": "Imm2", "property": "electronic permittivity and Born charges", "method": {"name": "HSE06 perturbation theory, with the ions held, on the structure from r²SCAN", "program": "dft", "known_error": "In our tests of HSE06 on 19 crystals without moments, the electronic permittivity was typically 2% from the measured one, and at worst 35% too low."}, "notes": ["The indices and the reflectance, at normal incidence, hold well below the gap and above the vibrations, and the polarisability is by Clausius and Mossotti's relation. A single permittivity is a mean over directions, and the single index and the reflectance follow from the mean electronic permittivity. The principal indices are listed lowest first, and the birefringence is their spread.", "Tensors have x along a and y in the plane of a and b, and a Born tensor is that of the atom at its site's listed position, with a row for each direction of the field. An element's sites are numbered in the structure's order.", "The remaining notes are on the crystal's structure and ground state.", "The gap in r²SCAN is typically 20 to 30% too narrow, by our tests."], "caution": "Some of these results are doubtful; see the notes after them.", "values": {"electronic_permittivity": 4.3, "refractive_index": 2.07, "principal_refractive_indices": [2.038, 2.039, 2.14], "birefringence": 0.102, "reflectance_below_the_gap": 0.122, "electronic_polarisability_Å3_per_formula_unit": 17.2, "electronic_permittivity_tensor": [[4.58, 0, 0], [0, 4.16, 0], [0, 0, 4.15]], "born_charges_e": [{"site": "Ba", "mean": 2.6, "tensor": [[2.64, 0, 0], [0, 2.38, 0], [0, 0, 2.8]]}, {"site": "Mg", "mean": 2.1, "tensor": [[1.91, 0, 0], [0, 2.41, -0.02], [0, -0.25, 1.97]]}, {"site": "Ti", "mean": 5.58, "tensor": [[6.37, 0, 0], [0, 5.32, -0.15], [0, 0.03, 5.06]]}, {"site": "O1", "mean": -2.78, "tensor": [[-1.97, 0, 0], [0, -4.53, 0], [0, 0, -1.84]]}, {"site": "O2", "mean": -2.83, "tensor": [[-5.09, 0, 0], [0, -1.84, -0.02], [0, -0.02, -1.55]]}, {"site": "O3", "mean": -2.3, "tensor": [[-1.95, 0, 0], [0, -3.11, -0.19], [0, -0.28, -1.84]]}, {"site": "O4", "mean": -2.47, "tensor": [[-1.57, 0, 0], [0, -1.71, 0.09], [0, 0.06, -4.12]]}]}, "structure": {"cell": {"a": 3.991, "b": 16.661, "c": 4.143}, "sites": [["Ba", "2a", 0, 0, 0], ["Mg", "4d", 0, 0.25, 0.4732], ["Ti", "4d", 0, 0.3839, 0.0185], ["O", "2b", 0, 0.5, 0.9703], ["O", "4d", 0, 0.1206, 0.473], ["O", "4d", 0, 0.2671, 0.9686], ["O", "4d", 0, 0.3793, 0.4537]], "relaxed_in": "r²SCAN", "starting_structure": "a calculated one from the Alexandria database"}, "ground_state": {"method": "r²SCAN", "program": "dft", "energy_above_hull_meV_per_atom": 28, "magnetic_order": "none"}, "notes_on_the_results": {"notes": ["Those differ slightly, which adds to the error of any difference between the runs, and can by itself fail a check.", "The field's first k-mesh was too coarse, so HSE06's response is from a finer one.", "The structure's stability wasn't tested in HSE06. In r²SCAN a vibration at Γ is imaginary, at 156i cm⁻¹."]}, "run_times": {"this_property": ["HSE06 single point (12 atoms, 24 k-points): 9 s on 16 vCPUs (AMD EPYC).", "HSE06 DFPT permittivity and Born charges with their ground state (12 atoms, 24 k-points): 8.3 min on 16 vCPUs (AMD EPYC).", "HSE06 DFPT permittivity and Born charges with their ground state (12 atoms, 64 k-points, further k-points of its own for the field's response): 49 s on 16 vCPUs (AMD EPYC).", "Together these used 2.5 vCPU-hours."]}}